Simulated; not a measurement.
{"formula": "La2Ag3Sn2", "space_group": "C2/m", "property": "relaxed structure and formation energy", "method": {"name": "r²SCAN", "program": "dft", "known_error": "On alloys and other crystals with few anions or none in our tests, it missed measured formation enthalpies by 0.05 eV per atom and volumes by 1.5% on average. Its competing phases and elements may have used any of our builds. Put on one zero, their energies agreed within 0.13 meV per atom in nine of ten, but about one magnetic run in fifty ended in another state."}, "notes": ["A learned potential took the relaxation's first steps, and DFT finished it. No distortion of lower symmetry was looked for, except any that an order of spins or orbitals brings, so the crystal may be unstable against one.", "The values with spin–orbit coupling rest on a further run, with no atom moved. All the others leave it out.", "The hull is built from a list of measured and predicted phases of these elements, in the same method. Most of those were relaxed by a learned potential and then loosely by DFT, which in a few left the potential's cell as it was.", "In our tests the cohesive energies of 22 transition metals missed by 0.4 eV per atom on average, and a compound carries its elements' errors in proportion.", "The states at the Fermi level are averaged over about 0.1 eV.", "A label such as Ag1 counts that element's sites, in the structure's order.", "The formation energy is relative to double hcp La, fcc Ag and grey Sn.", "Our list of phases has no other structure of this formula, so none was compared.", "r²SCAN puts grey tin, the reference for Sn, about 0.1 eV per atom too far below white tin, the metal (against the real difference in Mehl et al., arXiv:2010.07168). So a metal's formation energy can be about 0.1 eV too high for each Sn atom, as our fit to measured intermetallics also finds, with a wide scatter. That changes its energy above the hull only where elemental Sn is a competing phase."], "values": {"formation_energy_eV_per_atom": -0.509, "energy_above_hull_meV_per_atom": 110, "cohesive_energy_eV_per_atom": 3.79, "band_gap_eV": 0.0, "states_at_fermi_level_per_eV_per_atom": 0.55, "unenhanced_sommerfeld_coefficient_mJ_per_K2_per_mol_of_atoms": 1.3, "density_g_per_cm3": 7.84, "volume_Å3_per_atom": 25.37, "magnetic_order": "none", "formation_energy_with_spin_orbit_eV_per_atom": -0.511, "band_gap_with_spin_orbit_eV": 0.0, "states_at_fermi_level_with_spin_orbit_per_eV_per_atom": 0.55, "dimensions_of_bonding": 3, "is_polar": false, "nearest_neighbours_Å": {"Ag–Ag": 2.78, "Ag–Sn": 2.87, "La–Ag": 3.2}, "neighbours": {"La": "8 Ag at 3.20 to 3.80 Å, 5 Sn at 3.30 to 3.65 Å and 1 La at 3.91 Å", "Ag1": "2 Ag at 2.80 Å, 4 Sn at 3.02 Å and 6 La (4 at 3.68 and 2 at 3.80 Å)", "Ag2": "2 Ag at 2.78 and 2.80 Å, 3 Sn (2 at 2.87 and 1 at 3.09 Å) and 5 La (2 at 3.20, 2 at 3.52 and 1 at 3.53 Å)", "Sn": "5 Ag (2 at 2.87, 2 at 3.02 and 1 at 3.09 Å) and 5 La at 3.30 to 3.65 Å"}, "shortest_distances_of_other_pairs_Å": {"Sn–Sn": 3.77}, "lowest_mixture_of_other_formulas": [{"formula": "LaAgSn", "space_group": "P6_3mc", "share_of_atoms": 0.857, "formation_energy_eV_per_atom": -0.722, "structure_is_by_analogy": true}, {"formula": "Ag", "share_of_atoms": 0.143}], "energy_above_that_mixture_meV_per_atom": 110}, "structure": {"cell": {"a": 11.378, "b": 4.718, "c": 7.051, "beta": 110.22}, "sites": [["La", "4i", 0.3537, 0, 0.2516], ["Ag", "2a", 0, 0, 0], ["Ag", "4i", 0.0972, 0, 0.4233], ["Sn", "4i", 0.3535, 0, 0.7685]], "relaxed_in": "r²SCAN", "before_relaxation": {"source": "a calculated one from the Alexandria database", "space_group": "C2/m", "cell": {"a": 11.355, "b": 4.753, "c": 7.084, "beta": 110.4}, "sites": [["La", "4i", 0.3543, 0, 0.2497], ["Ag", "2a", 0, 0, 0], ["Ag", "4i", 0.0994, 0, 0.4261], ["Sn", "4i", 0.3523, 0, 0.7677]]}}, "notes_on_the_results": {"notes": ["No lower state came from starting with parallel or opposed spins."]}, "run_times": {"relaxation_and_ground_state": ["The learned potential PET-MAD, first guess at the structure, which DFT may not use (7 atoms): 15 s on 4 vCPUs (AMD EPYC).", "r²SCAN single point, 7 runs (7 atoms): from 15 s (200 k-points, light settings) to 45 s (200 k-points, spin-polarised, light settings) on 4 vCPUs (Intel Xeon), summing to 3.6 min.", "r²SCAN single point, 5 runs: from 7 s (7 atoms, 525 k-points) to 20 s (14 atoms, 120 k-points, spin-polarised, light settings) on 16 vCPUs (AMD EPYC), summing to 68 s.", "r²SCAN relaxation (7 atoms, 240 k-points, 6 steps): 9 s on 16 vCPUs (AMD EPYC).", "r²SCAN single point with band energies (7 atoms, 288 k-points, bands at 369 k-points): 16 s on 16 vCPUs (Intel Xeon).", "r²SCAN single point with density of states (7 atoms, 108 k-points, 864-point k-mesh for the density of states): 8 s on 16 vCPUs (Intel Xeon).", "r²SCAN+SOC single point with density of states (7 atoms, 108 k-points, 864-point k-mesh for the density of states): 36 s on 16 vCPUs (Intel Xeon).", "Together these used 52 vCPU-minutes."]}}